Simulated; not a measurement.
{"formula": "CaMg2Bi2", "space_group": "P-3m1", "property": "point defect", "of": {"defect": "Bi vacancy"}, "method": {"name": "r²SCAN+rVV10 supercell at one k-point, searched from several starting structures in PBEsol, corrected for its size, and set against HSE06's band edges", "program": "VASP 6.6.1, with our DFT code for the band edges and the permittivity, and pydefect 0.10.1 for the correction", "known_error": "Seven anion vacancies' levels were 0.6 eV from measured ones on average; formation energies were 0.5 eV off for Schottky and Frenkel pairs, nearly all in halides, and a like calculation of neutral oxygen vacancies was 0.8 eV off."}, "notes": ["Charges from +3 to −1 were calculated, in a supercell of 50 atoms whose images lie 11.2 Å apart. There, at one mean-value k-point, away from Γ, VASP relaxed 14 defect structures with PBEsol, and then, with r²SCAN+rVV10, the best at each charge that the defect held. A relaxation stops, often at its first step in the second functional, once it is predicted to gain under 4 meV more in the first or 8 meV in the second, and that gain is counted. One that runs out of steps may have up to 50 meV left. The size correction (after Kumagai and Oba) uses a static permittivity of 16.1 to 18.0 by axis.", "The remaining notes are on the crystal's structure and ground state.", "The ground state's two gaps alone don't show whether spin–orbit coupling has inverted the bands.", "Without spin–orbit coupling, the gap in r²SCAN+rVV10 of a compound of Pb, Bi or Po can be far wider than the real one, as it is in PbTe and Bi₂Te₃.", "With spin–orbit coupling a gap in r²SCAN+rVV10 is usually too narrow, unless the bands are inverted, so it needn't be nearer the real one than the gap without."], "caution": "Some of these results are doubtful; see the notes after them.", "structure": {"cell": {"a": 4.735, "c": 7.652}, "sites": [["Ca", "1a", 0, 0, 0], ["Mg", "2d", "1/3", "2/3", 0.3715], ["Bi", "2d", "1/3", "2/3", 0.7591]], "relaxed_in": "r²SCAN+rVV10", "starting_structure": "a measured one from the Crystallography Open Database"}, "values": {"host_band_gap_eV": 1.12, "stable_charges": [1, 0, -1], "transition_levels": [{"charges": "+1/0", "above_valence_band_eV": 0.74, "below_conduction_band_eV": 0.38}, {"charges": "0/-1", "above_valence_band_eV": 1.1, "below_conduction_band_eV": 0.02}], "formation_energy_with_fermi_level_at_valence_band_top_eV": {"+3": 2.32, "+2": 1.69, "+1": 1.34, "0": 2.08, "-1": 3.17}, "formation_energy_with_fermi_level_in_mid_gap_eV": 1.9, "growth_for_these_energies": {"favours_the_defect": "most", "chemical_potentials_from_elements_at_0_K_eV": {"Bi": -1.24}, "in_equilibrium_with": ["elemental Mg", "solid Ca₂MgBi₂ from OQMD"]}, "opposite_growth": {"chemical_potentials_from_elements_at_0_K_eV": {"Bi": 0.0}, "in_equilibrium_with": ["elemental Bi"], "adds_to_formation_energy_eV": 1.24}, "unpaired_electrons": {"+1": 0, "0": 1, "-1": 0}, "capture_of_a_carrier": {"charge_before": 0, "captures": "hole", "zero_phonon_line_eV": 0.74, "relaxation_energy_eV": 0.28, "mean_phonon_energy_meV": 19, "huang_rhys_factor": 14.5, "classical_barrier_to_nonradiative_capture_eV": 0.19, "emission_peak_if_radiative_eV": 0.46, "emission_width_at_300_K_eV": 0.29}}, "ground_state": {"method": "r²SCAN+rVV10", "program": "our DFT code", "energy_above_hull_meV_per_atom": 0, "magnetic_order": "none"}, "notes_on_the_results": {"notes": ["Aligned by the mean electrostatic potential, HSE06's valence-band top lies 0.13 eV below r²SCAN+rVV10's, and its conduction-band bottom 0.01 eV below r²SCAN+rVV10's, whose gap is 1.00 eV with the supercell's settings. These values leave out spin–orbit coupling, which narrows the ground state's gap by 0.58 eV. Unless it is said below, a deep level stays put while those edges move, so its depth changes by that edge's shift.", "At a charge of +1, its 4 nearest Mg (at first 2.91 to 2.97 Å away) move about 0.15 Å inwards, and its 3 nearest Ca (at first 3.30 Å away) move about 0.15 Å outwards. At a charge of 0, with one unpaired electron and 42% of the atoms' spin on two Mg and one Ca, its 4 nearest Mg (at first 2.91 to 2.97 Å away) move by up to 0.5 Å inwards, and its 3 nearest Ca (at first 3.30 Å away) move about 0.1 Å outwards. At a charge of −1, its 4 nearest Mg (at first 2.91 to 2.97 Å away) move by up to 0.1 Å outwards and 0.9 Å inwards, and its 3 nearest Ca (at first 3.30 Å away) move about 0.1 Å outwards.", "At a charge of 0 the defect can capture a hole from the valence-band top, which frees 0.74 eV. The atoms then move, by 3.8 amu^½ Å in mass-weighted distance, and give 0.28 eV to phonons, so the emission peaks at 0.46 eV. Of that relaxation, 0.05 eV is the correction for the cell's size, mostly for the ions' polarisation beyond it. The motion and its forces are only those within the cell. By the forces that set off that motion, the phonons' mean energy is 19 meV, and so the Huang–Rhys factor is 15. That makes the band 0.17 eV wide at half its height in the cold, and 0.29 eV at 300 K. The two states' parabolas cross 0.19 eV up, which is the classical barrier to capture without light. Any error in HSE06's gap passes into these energies. Stiff modes rule the phonons' mean energy, so the Huang–Rhys factor is a lower bound. In our tests in GaN, this method's emission peaks were 0.15 to 0.9 eV too low.", "The level (0/−1) lies so near the conduction-band bottom that the charge −1 may not be stable."]}, "run_times": {"this_property": ["Our DFT code, r²SCAN single point, 2 runs (5 atoms): 6 s (75 k-points) and 9 s (288 k-points) on 4 vCPUs (Intel Xeon).", "Our DFT code, r²SCAN single point with band energies, 3 runs (5 atoms): from 6 s (75 k-points, bands at 25 k-points) to 10 s (75 k-points, bands at 68 k-points) on 4 vCPUs, summing to 22 s.", "Our DFT code, HSE06 single point (5 atoms, 144 k-points): 21 s on 16 vCPUs (AMD EPYC).", "Our DFT code, r²SCAN DFPT Γ-point phonons, permittivity and Born charges with their ground state (5 atoms, 196 k-points, further k-points of its own for the field's response): 39 s on 16 vCPUs (AMD EPYC).", "pydefect, finite-size charge corrections, 17 runs: 2 s each on 4 vCPUs, summing to 34 s.", "Its runs, timed or not, include those on the perfect crystal, and any on an element, but not those behind its hull of competing phases."]}}